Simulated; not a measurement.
{"formula": "LaAl(PO4)2", "space_group": "P-3", "property": "phonon spectrum", "method": {"name": "harmonic phonons by finite displacements in r²SCAN", "program": "The DFT code for the forces and phonopy 4.13 for the interpolation, with our own scripts for the force constants and sums", "known_error": "In our tests of r²SCAN on insulators without moments, the highest optical frequency at Γ, without any longitudinal shift, was typically 1.3% from the measured one (91 crystals) and the entropy at 298 K 1.2% (62), with nine in ten within about 6 and 4%, but one soft polar mode was 30% too low."}, "notes": ["The force constants are from frozen waves at 8 distinct wavevectors, on a superlattice that is at least 16 Å across.", "The LO–TO splitting is from Born charges and ε∞ found by perturbation theory with r²SCAN.", "The optical frequencies at Γ are without the shift of the longitudinal modes.", "The sums over the modes are given whether or not the crystal survives to each temperature, and leave out anharmonicity and thermal expansion.", "An instability between the calculated wavevectors could be missed, as could a weak one to a uniform strain.", "The Debye temperature is that of a Debye spectrum with the same mean frequency, and can lie far from the usual one, which rests on the sound waves.", "The dispersion's lines are in the reciprocal axes of the conventional cell, and run from Γ up to the wave that doubles the primitive cell. A point with * is interpolated, which is least sure for the lowest branches, and can make a real mode imaginary. At ζ = 0 the longitudinal modes have their shift for that direction.", "The remaining notes are on the crystal's structure and ground state.", "The gap in r²SCAN is typically 20 to 30% too narrow, by our tests."], "structure": {"cell": {"a": 4.871, "c": 6.766}, "sites": [["La", "1a", 0, 0, 0], ["Al", "1b", 0, 0, 0.5], ["P", "2d", "1/3", "2/3", 0.2596], ["O", "2d", "1/3", "2/3", 0.0325], ["O", "6g", 0.0856, 0.3329, 0.3266]], "relaxed_in": "r²SCAN", "starting_structure": "a calculated one from the Alexandria database"}, "values": {"has_imaginary_modes": false, "highest_frequency_cm-1": 1218, "optical_frequencies_at_gamma_cm-1": [79, 79, 153, 153, 178, 200, 200, 210, 269, 271, 271, 316, 375, 375, 441, 441, 463, 463, 522, 543, 598, 605, 605, 629, 629, 1019, 1024, 1060, 1060, 1067, 1082, 1082, 1130], "highest_longitudinal_frequency_at_gamma_cm-1": 1192, "frequencies_at_zone_boundary_cm-1": {"A": [37, 37, 113, 113, 115, 115, 152, 158, 183, 183, 228, 270, 275, 275, 314, 396, 396, 445, 445, 452, 452, 530, 598, 598, 598, 634, 634, 646, 1019, 1029, 1058, 1058, 1083, 1083, 1136, 1137], "L": [44, 100, 107, 131, 145, 171, 184, 200, 220, 241, 254, 280, 320, 322, 333, 359, 404, 411, 427, 437, 442, 509, 549, 576, 598, 619, 639, 675, 1006, 1019, 1054, 1062, 1064, 1092, 1132, 1199], "M": [52, 81, 109, 138, 143, 148, 163, 206, 223, 236, 280, 290, 305, 328, 336, 370, 390, 400, 421, 444, 457, 499, 560, 574, 589, 632, 644, 668, 1007, 1016, 1052, 1062, 1066, 1091, 1122, 1216]}, "dispersion_cm-1": {"(ζ, 0, 0)": {"ζ = 0": [0, 0, 0, 79, 138, 153, 153, 178, 200, 201, 210, 269, 271, 271, 316, 375, 418, 441, 463, 463, 501, 522, 543, 598, 605, 605, 629, 644, 1019, 1024, 1060, 1060, 1067, 1082, 1130, 1192], "ζ = 1/4*": [51, 75, 91, 105, 155, 163, 171, 188, 199, 216, 235, 267, 273, 304, 322, 384, 411, 432, 450, 455, 459, 506, 547, 589, 597, 629, 641, 647, 1016, 1018, 1047, 1060, 1085, 1098, 1103, 1206], "ζ = 1/2": [52, 81, 109, 138, 143, 148, 163, 206, 223, 236, 280, 290, 305, 328, 336, 370, 390, 400, 421, 444, 457, 499, 560, 574, 589, 632, 644, 668, 1007, 1016, 1052, 1062, 1066, 1091, 1122, 1216]}, "(ζ, ζ, 0)": {"ζ = 0": [0, 0, 0, 79, 138, 153, 153, 178, 200, 201, 210, 269, 271, 271, 316, 375, 418, 441, 463, 463, 501, 522, 543, 598, 605, 605, 629, 644, 1019, 1024, 1060, 1060, 1067, 1082, 1130, 1192], "ζ = 1/3*": [36, 81, 81, 130, 187, 187, 210, 210, 233, 259, 259, 277, 300, 300, 310, 384, 405, 405, 435, 435, 438, 479, 557, 557, 629, 638, 638, 660, 1011, 1011, 1057, 1057, 1082, 1082, 1120, 1218], "ζ = 1/2": [52, 81, 109, 138, 143, 148, 163, 206, 223, 236, 280, 290, 305, 328, 336, 370, 390, 400, 421, 444, 457, 499, 560, 574, 589, 632, 644, 668, 1007, 1016, 1052, 1062, 1066, 1091, 1122, 1216]}, "(0, 0, ζ)": {"ζ = 0": [0, 0, 0, 79, 79, 153, 153, 200, 200, 210, 236, 269, 271, 271, 316, 375, 375, 441, 441, 463, 463, 530, 598, 605, 605, 629, 629, 644, 1019, 1030, 1060, 1060, 1082, 1082, 1130, 1143], "ζ = 1/4*": [42, 42, 77, 77, 81, 143, 143, 192, 192, 199, 230, 270, 273, 273, 316, 385, 385, 442, 442, 459, 459, 530, 598, 601, 601, 632, 632, 645, 1019, 1029, 1059, 1059, 1082, 1082, 1132, 1141], "ζ = 1/2": [37, 37, 113, 113, 115, 115, 152, 158, 183, 183, 228, 270, 275, 275, 314, 396, 396, 445, 445, 452, 452, 530, 598, 598, 598, 634, 634, 646, 1019, 1029, 1058, 1058, 1083, 1083, 1136, 1137]}}, "density_of_states": {"bin_width_cm-1": 100, "percent_of_modes": [7, 14, 15, 9, 15, 7, 10, 0, 0, 0, 17, 4, 2]}, "mean_frequency_cm-1": 507, "mean_frequency_by_element_cm-1": {"La": 108, "Al": 430, "P": 663, "O": 528}, "debye_temperature_of_the_mean_frequency_K": 973, "widest_gap_cm-1": 331, "branch_groups": [{"branches": 15, "range_cm-1": [0, 339], "kinetic_energy_percent": {"O": 64, "La": 20, "P": 13}}, {"branches": 7, "range_cm-1": [359, 530], "kinetic_energy_percent": {"O": 69, "Al": 27}}, {"branches": 6, "range_cm-1": [543, 675], "kinetic_energy_percent": {"O": 66, "P": 25}}, {"branches": 2, "range_cm-1": [1006, 1030], "kinetic_energy_percent": {"O": 89}}, {"branches": 6, "range_cm-1": [1045, 1218], "kinetic_energy_percent": {"O": 64, "P": 35}}], "zero_point_energy_meV_per_atom": 94.4, "vibrational_free_energy_meV_per_atom": {"50 K": 94, "100 K": 93, "200 K": 86, "298 K": 72, "600 K": 1, "1000 K": -145}, "vibrational_entropy_J_per_K_mol_atoms": {"50 K": 1.2, "100 K": 4.0, "200 K": 10.2, "298 K": 15.8, "600 K": 29.0, "1000 K": 40.5}, "isochoric_heat_capacity_J_per_K_mol_atoms": {"50 K": 2.3, "100 K": 6.2, "200 K": 12.1, "298 K": 15.9, "600 K": 21.4, "1000 K": 23.5}, "isochoric_specific_heat_at_298_K_J_per_g_K": 0.537, "mean_on_site_force_constant_N_per_m": {"La": 139, "Al": 332, "P": 1062, "O": 370}, "rms_displacement_along_one_axis_at_298_K_Å": {"La": 0.094, "Al": 0.064, "P": 0.062, "O": 0.089}, "rms_displacement_along_one_axis_at_0_K_Å": {"La": 0.038, "Al": 0.043, "P": 0.038, "O": 0.057}, "rms_displacement_by_axis_at_298_K_Å": {"La": {"c": 0.065, "perpendicular to c": 0.105}, "Al": {"c": 0.064, "perpendicular to c": 0.065}, "P": {"c": 0.066, "perpendicular to c": 0.061}, "O": {"c": 0.09, "perpendicular to c": 0.089}}}, "ground_state": {"method": "r²SCAN", "program": "dft", "energy_above_hull_meV_per_atom": 24, "magnetic_order": "none"}, "notes_on_the_results": {"notes": ["The zone's boundary is listed only where a wave doubles the cell. The softest mode there has 75% of its kinetic energy on La and 23% on O, and moves the atoms mostly perpendicular to c. La moves furthest."]}, "run_times": {"this_property": ["r²SCAN single point, 15 runs (12 atoms, 96 k-points): 8 to 18 s each on 4 vCPUs (AMD EPYC), summing to 3.9 min.", "r²SCAN single point, 100 runs: from 8 s (24 atoms, 48 k-points) to 35 s (72 atoms, 16 k-points) on 16 vCPUs (AMD EPYC), summing to 30 min.", "r²SCAN DFPT permittivity and Born charges with their ground state (12 atoms, 81 k-points, further k-points of its own for the field's response): 10 s on 16 vCPUs (AMD EPYC).", "phonopy, phonon spectrum and thermal properties from given force constants (12 atoms): 6 s on 4 vCPUs (AMD EPYC).", "phonopy, phonon density of states from given force constants (12 atoms): 4 s on 4 vCPUs (AMD EPYC).", "phonopy, phonon dispersion from given force constants (12 atoms): 1 s on 4 vCPUs (AMD EPYC).", "Together these used 8.4 vCPU-hours."]}}